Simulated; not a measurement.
{"material": "R-3c InF₃(01-12) on P-43m Cu₃TaSe₄(110)", "family": "junctions of semiconductors and insulators", "design": {"substrate": "Cu3TaSe4", "film": "InF3", "fit": 1}, "method": "One abrupt interface between two stoichiometric slabs in vacuum, at 0 K, with the film strained to the substrate. Indices are on the axes of each space group's standard setting. Each crystal was relaxed beforehand in r²SCAN+rVV10 in VASP. The learned potential PET-MAD ranked its faces and endings, and with D3 chose the arrangement, and but for magnetic metals and some other magnets set the film's thinning and inner displacements and each slab's far face, which DFT holds as they are. r²SCAN+rVV10 in our DFT code (PAW, 480 eV, dipole correction) relaxed up to 6 Å on each side of the interface, and the same atoms of each slab alone, for up to three pairs of endings. The values are those of the pair with the highest work of separation less the cost of its two cuts, which is the potential's less what the bare slabs gain in DFT. Band edges are those of the unstrained bulk crystals in HSE06, plus any spin–orbit shift from r²SCAN in VASP, lined up by the atoms' potentials in each slab's middle, and followed to the interface along any field there.", "check_against_measurements": {"summary": "The valence offsets were compared with published measurements on 103 pairs, whatever face was measured, and the conduction offsets on 40, many of them derived from measured gaps. They were 0.91 and 0.93 eV off (root mean square). Half of the valence offsets were within 0.38 eV, but 19 missed by over 1 eV, and the worst by 3.9 eV. Sorted afterwards, those with a face that is said to be made neutral by a partly filled plane, or with a warning of a field, did no better than predicting no change, and those with a gap of over 6 eV were about 1.2 eV off. The work and the dipole are unchecked. About a fifth of the library was added after this comparison: most of its magnets, ordered alloys and semimetals, every crystal of over 24 atoms, and those with Pr, Nd or a noble gas.", "properties": {"valence offset": {"bar": "missed, with a mean error in a change of 0.92 eV, against a bar of 0.35 and 1.76 for predicting no change", "least_change_taken_as_resolved": "0.95 eV"}, "conduction offset": {"bar": "missed, with a mean error in a change of 0.70 eV, against a bar of 0.35 and 1.42 for predicting no change", "least_change_taken_as_resolved": "0.95 eV"}}}, "known_limit": "Our DFT code often warns that a k-mesh, which is shifted off Γ, lacks the crystal's symmetry. For 107 bulk crystals with that warning, the HSE06 gaps were within 0.1 eV of VASP's. Its effect on the slabs is untested.", "warnings": ["Nothing tests how far the two crystals would react in time, or whether this interface could be grown. Other faces, endings or oxygen contents can give very different values."], "caution": "Some of these results are doubtful; see the notes after them.", "substrate": {"formula": "Cu3TaSe4", "space_group": "P-43m", "lattice_lengths_A": [5.619, 5.619, 5.619], "face": "(110)", "cells_in_the_ending": 1, "outer_planes_before_relaxing": "CuSe, CuTaSe₂ at 2.0 Å (the cut goes through a plane of Cu₂Se₂, and leaves it partly filled, with CuSe)", "on_the_relaxed_bare_face": "each element's outermost atom lies at a depth of 0.0 Å for Se, 0.4 Å for Cu and 2.0 Å for Ta", "hse06_gap_eV": 2.39, "r2scan_rvv10_gap_without_spin_orbit_coupling_eV": 1.74, "spin_orbit_coupling_included": true, "bare_ionisation_energy_eV": 5.32, "bare_electron_affinity_eV": 2.92}, "film": {"formula": "InF3", "space_group": "R-3c", "lattice_lengths_A": [5.083, 5.083, 14.821], "face": "(01-12)", "cells_in_the_ending": 1, "outer_planes_before_relaxing": "F, F₂ at 1.3 Å, In₂ at 1.9 Å, F₂ at 2.5 Å (the cut goes through a plane of F₂, and leaves it partly filled, with F)", "on_the_relaxed_bare_face": "each element's outermost atom lies at a depth of 0.0 Å for F and 1.3 Å for In", "note": "The lattice lengths are the unstrained crystal's, and the bare levels the strained film's.", "hse06_gap_eV": 6.44, "r2scan_rvv10_gap_without_spin_orbit_coupling_eV": 5.04, "spin_orbit_coupling_included": true, "bare_ionisation_energy_eV": 10.73, "bare_electron_affinity_eV": 4.29}, "fit": "3 cells of InF₃(01-12) on 2 of Cu₃TaSe₄(110), with [01-1-1] along [001], in 89.3 Å² and 200 atoms; the film is strained by +4.2% and −2.2% in the plane and +0.6% along its normal", "values": {"valence_offset_eV": -5.03, "conduction_offset_eV": -0.99, "work_of_separation_J_per_m2": 0.47, "shortest_distance_across_A": 1.89, "interface_dipole_eV": 0.38, "alignment": "staggered (type II), with the lower conduction edge in InF₃ and the higher valence edge in Cu₃TaSe₄"}, "standard_errors": {}, "definitions": {"valence_offset_eV": "The film's valence edge less the substrate's.", "conduction_offset_eV": "The film's conduction edge less the substrate's.", "work_of_separation_J_per_m2": "The energy to part the interface into two relaxed slabs, with the film still strained.", "shortest_distance_across_A": "The shortest distance between an atom of the substrate and one of the film.", "interface_dipole_eV": "How far joining raises the film's levels against the substrate's, from where a common vacuum level puts them."}, "search": ["the learned potential PET-MAD, with D3's dispersion, relaxed 32 placings, and has a work of separation of 0.64 J/m² for this one", "Cu₃TaSe₄ ends, before relaxing and in one cell of its face, in CuSe, CuTaSe₂ at 2.0 Å (the cut goes through a plane of Cu₂Se₂, and leaves it partly filled, with CuSe)", "InF₃ ends, before relaxing and in one cell of its face, in F, F₂ at 1.3 Å, In₂ at 1.9 Å, F₂ at 2.5 Å (the cut goes through a plane of F₂, and leaves it partly filled, with F)"], "other_endings": [], "bonding": "shortest distance across 1.89 Å (F–Cu, the film's atom first); contacts within 1.17 times their covalent radii and 0.7 Å of both atoms' shortest: F–Cu 3.4 per nm² at 1.89–2.19 Å, In–Se 2.2 per nm² at 2.69–2.77 Å", "structure": {"cell_A": [[5.619, 0.0, 0.0], [0.0, 15.894, 0.0], [0.0, 0.0, 53.76]], "symbols": "Se Cu Cu Ta Se Se Se Cu Cu Se Cu Ta Se Se Se Cu Cu Se Cu Ta Se Se Se Cu Cu Se Cu Ta Se Se Se Cu Cu Se Cu Ta Se Se Cu Se Se Cu Cu Ta Se Se Se Cu Cu Se Cu Ta Se Se Se Cu Cu Se Cu Ta Se Se Se Cu Cu Se Cu Ta Se Se Se Cu Cu Se Cu Ta Se Se Cu Se F F F In In F F F F F F In In F F F F F F In In F F F F F F In In F F F F F F In In F F F F F F In In F F F F F F In In F F F F F F In In F F F F F F In In F F F F F F In In F F F F F F In In F F F F F F In In F F F F F F In In F F F F F F In In F F F F F F In In F F F", "substrate_atoms": 80, "positions_from_the_learned_potential_A": [[4.29, 4.2, 7.09], [3.06, 6.09, 7.59], [0.01, 4.0, 9.11], [2.81, 3.97, 9.06], [1.39, 6.02, 9.2], [1.41, 2.01, 9.04], [4.22, 0.0, 11.08], [2.75, 1.96, 11.06], [2.86, 5.93, 11.13], [4.2, 3.93, 11.07], [0.0, 0.0, 13.07], [2.81, 0.0, 13.07], [1.4, 2.0, 13.07], [1.4, 5.95, 13.07], [4.22, 3.97, 15.05], [2.81, 5.96, 15.06], [2.81, 1.99, 15.06], [4.22, 0.0, 15.07], [0.0, 3.97, 17.05], [2.81, 3.97, 17.05], [1.4, 5.97, 17.05], [1.4, 1.98, 17.05], [4.22, 0.0, 19.02], [2.81, 1.99, 19.03], [2.81, 5.96, 19.03], [4.22, 3.97, 19.05], [0.0, 0.0, 21.02], [2.81, 0.0, 21.02], [1.4, 2.0, 21.02], [1.4, 5.95, 21.02], [4.19, 3.86, 22.99], [2.94, 5.88, 22.86], [2.69, 1.93, 23.13], [4.19, 15.88, 23.03], [0.05, 3.98, 24.85], [2.82, 4.12, 25.01], [1.31, 6.0, 24.6], [1.49, 2.1, 25.23], [2.56, 6.25, 26.59], [4.35, 4.82, 26.82], [4.29, 12.15, 7.09], [3.06, 14.04, 7.59], [0.01, 11.94, 9.11], [2.81, 11.91, 9.06], [1.39, 13.97, 9.2], [1.41, 9.96, 9.04], [4.22, 7.95, 11.08], [2.75, 9.91, 11.06], [2.86, 13.88, 11.13], [4.2, 11.88, 11.07], [0.0, 7.95, 13.07], [2.81, 7.95, 13.07], [1.4, 9.94, 13.07], [1.4, 13.9, 13.07], [4.22, 11.92, 15.05], [2.81, 13.91, 15.06], [2.81, 9.93, 15.06], [4.22, 7.95, 15.07], [0.0, 11.92, 17.05], [2.81, 11.92, 17.05], [1.4, 13.92, 17.05], [1.4, 9.92, 17.05], [4.22, 7.95, 19.02], [2.81, 9.93, 19.03], [2.81, 13.91, 19.03], [4.22, 11.92, 19.05], [0.0, 7.95, 21.02], [2.81, 7.95, 21.02], [1.4, 9.94, 21.02], [1.4, 13.9, 21.02], [4.25, 11.88, 23.04], [2.82, 13.85, 23.04], [2.8, 9.92, 22.99], [4.24, 7.93, 23.0], [0.1, 11.81, 24.98], [2.87, 11.79, 25.07], [1.49, 13.84, 25.06], [1.47, 9.83, 24.99], [2.85, 13.55, 26.99], [4.38, 11.73, 26.99], [4.32, 3.39, 46.67], [3.41, 0.75, 45.38], [0.62, 1.43, 45.44], [4.48, 2.51, 44.94], [1.71, 5.18, 44.69], [5.62, 4.18, 44.25], [2.67, 3.43, 44.29], [1.96, 0.75, 42.85], [4.74, 1.84, 42.96], [1.15, 3.49, 41.57], [3.96, 4.23, 41.56], [2.21, 5.18, 40.99], [5.01, 2.53, 40.99], [3.27, 1.57, 40.4], [0.44, 0.82, 40.42], [5.35, 3.31, 39.09], [2.48, 4.4, 39.09], [4.56, 0.83, 37.78], [1.77, 1.59, 37.76], [0.01, 2.53, 37.19], [2.82, 5.18, 37.19], [1.07, 4.22, 36.59], [3.87, 3.47, 36.62], [3.15, 0.66, 35.29], [0.28, 1.75, 35.28], [2.37, 3.48, 33.97], [5.19, 4.24, 33.95], [3.42, 5.18, 33.42], [0.62, 2.52, 33.42], [4.44, 1.62, 32.82], [1.7, 0.84, 32.84], [1.03, 3.22, 31.48], [3.63, 4.42, 31.48], [0.16, 0.65, 30.74], [2.8, 1.33, 29.42], [0.97, 2.24, 29.65], [3.76, 4.96, 29.52], [1.99, 3.93, 28.92], [4.8, 3.2, 29.37], [5.51, 0.97, 28.27], [4.32, 13.98, 46.67], [3.41, 11.34, 45.38], [0.62, 12.03, 45.44], [4.48, 13.1, 44.94], [1.71, 15.78, 44.69], [5.62, 14.78, 44.25], [2.67, 14.02, 44.29], [1.96, 11.34, 42.85], [4.74, 12.43, 42.96], [1.15, 14.08, 41.57], [3.96, 14.83, 41.56], [2.21, 15.77, 40.99], [5.01, 13.12, 40.99], [3.27, 12.17, 40.4], [0.44, 11.42, 40.42], [5.35, 13.91, 39.09], [2.48, 14.99, 39.09], [4.56, 11.43, 37.78], [1.77, 12.18, 37.76], [0.01, 13.12, 37.19], [2.82, 15.77, 37.19], [1.07, 14.82, 36.59], [3.87, 14.06, 36.62], [3.15, 11.26, 35.29], [0.28, 12.35, 35.28], [2.37, 14.08, 33.97], [5.19, 14.83, 33.95], [3.44, 15.78, 33.41], [0.62, 13.12, 33.44], [4.51, 12.16, 32.79], [1.72, 11.47, 32.75], [0.86, 13.93, 31.5], [3.53, 15.06, 31.4], [0.11, 11.36, 30.19], [3.11, 12.27, 30.23], [1.27, 13.04, 29.73], [4.24, 15.76, 29.59], [2.64, 14.59, 28.71], [5.32, 14.14, 28.93], [1.51, 12.2, 27.92], [4.32, 8.69, 46.67], [3.41, 6.04, 45.38], [0.62, 6.73, 45.44], [4.48, 7.81, 44.94], [1.71, 10.48, 44.69], [5.62, 9.48, 44.25], [2.67, 8.72, 44.29], [1.96, 6.05, 42.85], [4.74, 7.14, 42.96], [1.15, 8.78, 41.57], [3.96, 9.53, 41.56], [2.21, 10.47, 40.99], [5.01, 7.83, 40.99], [3.27, 6.87, 40.4], [0.44, 6.12, 40.42], [5.35, 8.61, 39.09], [2.48, 9.7, 39.09], [4.56, 6.13, 37.78], [1.77, 6.89, 37.76], [0.01, 7.82, 37.19], [2.82, 10.48, 37.19], [1.07, 9.52, 36.59], [3.87, 8.77, 36.62], [3.15, 5.96, 35.29], [0.28, 7.05, 35.28], [2.37, 8.78, 33.97], [5.19, 9.53, 33.95], [3.43, 10.48, 33.4], [0.61, 7.82, 33.41], [4.51, 6.84, 32.76], [1.7, 6.16, 32.77], [0.82, 8.5, 31.42], [3.69, 9.7, 31.46], [5.51, 6.11, 29.68], [2.76, 6.73, 29.84], [1.05, 7.86, 29.49], [3.95, 10.49, 29.57], [2.17, 9.59, 29.07], [4.94, 8.83, 28.84], [1.42, 7.44, 27.51]], "relaxed_positions_A": [[4.29, 4.2, 7.09], [3.06, 6.09, 7.59], [0.01, 4.0, 9.11], [2.81, 3.97, 9.06], [1.39, 6.02, 9.2], [1.41, 2.01, 9.04], [4.22, 0.0, 11.08], [2.75, 1.96, 11.06], [2.86, 5.93, 11.13], [4.2, 3.93, 11.07], [0.0, 0.0, 13.07], [2.81, 0.0, 13.07], [1.4, 2.0, 13.07], [1.4, 5.95, 13.07], [4.22, 3.97, 15.05], [2.81, 5.96, 15.06], [2.81, 1.99, 15.06], [4.22, 0.0, 15.07], [0.0, 3.97, 17.05], [2.81, 3.97, 17.05], [1.4, 5.97, 17.05], [1.4, 1.98, 17.05], [4.22, 0.0, 19.02], [2.81, 1.99, 19.03], [2.81, 5.96, 19.03], [4.22, 3.97, 19.05], [0.0, 0.0, 21.02], [2.81, 0.0, 21.02], [1.4, 2.0, 21.02], [1.4, 5.95, 21.02], [4.21, 3.87, 22.98], [2.92, 5.89, 22.88], [2.73, 1.94, 23.11], [4.2, 15.87, 23.03], [0.1, 3.93, 24.8], [2.85, 4.1, 25.01], [1.32, 5.98, 24.64], [1.54, 2.08, 25.23], [2.56, 6.23, 26.62], [4.38, 4.81, 26.85], [4.29, 12.15, 7.09], [3.06, 14.04, 7.59], [0.01, 11.94, 9.11], [2.81, 11.91, 9.06], [1.39, 13.97, 9.2], [1.41, 9.96, 9.04], [4.22, 7.95, 11.08], [2.75, 9.91, 11.06], [2.86, 13.88, 11.13], [4.2, 11.88, 11.07], [0.0, 7.95, 13.07], [2.81, 7.95, 13.07], [1.4, 9.94, 13.07], [1.4, 13.9, 13.07], [4.22, 11.92, 15.05], [2.81, 13.91, 15.06], [2.81, 9.93, 15.06], [4.22, 7.95, 15.07], [0.0, 11.92, 17.05], [2.81, 11.92, 17.05], [1.4, 13.92, 17.05], [1.4, 9.92, 17.05], [4.22, 7.95, 19.02], [2.81, 9.93, 19.03], [2.81, 13.91, 19.03], [4.22, 11.92, 19.05], [0.0, 7.95, 21.02], [2.81, 7.95, 21.02], [1.4, 9.94, 21.02], [1.4, 13.9, 21.02], [4.25, 11.87, 23.03], [2.82, 13.85, 23.03], [2.8, 9.91, 23.01], [4.24, 7.93, 23.0], [0.09, 11.81, 24.94], [2.87, 11.8, 25.06], [1.46, 13.84, 25.04], [1.48, 9.85, 25.01], [2.82, 13.59, 26.96], [4.39, 11.81, 27.01], [4.29, 3.43, 46.66], [3.38, 0.78, 45.37], [0.6, 1.47, 45.43], [4.46, 2.55, 44.93], [1.68, 5.22, 44.68], [5.59, 4.22, 44.23], [2.65, 3.46, 44.28], [1.94, 0.79, 42.83], [4.72, 1.88, 42.95], [1.13, 3.53, 41.56], [3.93, 4.27, 41.55], [2.18, 5.21, 40.98], [4.99, 2.57, 40.98], [3.25, 1.61, 40.39], [0.42, 0.86, 40.41], [5.33, 3.35, 39.08], [2.46, 4.44, 39.07], [4.54, 0.87, 37.77], [1.74, 1.63, 37.75], [-0.02, 2.56, 37.18], [2.79, 5.22, 37.18], [1.05, 4.26, 36.58], [3.84, 3.51, 36.61], [3.13, 0.7, 35.28], [0.26, 1.79, 35.27], [2.34, 3.52, 33.96], [5.17, 4.27, 33.94], [3.4, 5.22, 33.38], [0.59, 2.57, 33.38], [4.4, 1.67, 32.86], [1.65, 0.85, 32.88], [1.03, 3.21, 31.46], [3.59, 4.52, 31.45], [0.09, 0.71, 30.72], [2.7, 1.32, 29.43], [0.89, 2.28, 29.6], [3.69, 5.01, 29.44], [1.89, 3.97, 28.92], [4.68, 3.19, 29.51], [5.43, 1.03, 28.24], [4.29, 14.02, 46.66], [3.38, 11.38, 45.37], [0.6, 12.07, 45.43], [4.46, 13.14, 44.93], [1.68, 15.82, 44.68], [5.59, 14.81, 44.23], [2.65, 14.06, 44.28], [1.94, 11.38, 42.83], [4.72, 12.47, 42.95], [1.13, 14.12, 41.56], [3.93, 14.86, 41.55], [2.18, 15.81, 40.98], [4.99, 13.16, 40.98], [3.25, 12.21, 40.39], [0.42, 11.45, 40.41], [5.33, 13.94, 39.08], [2.46, 15.03, 39.07], [4.54, 11.47, 37.77], [1.74, 12.22, 37.75], [-0.02, 13.16, 37.18], [2.79, 15.81, 37.18], [1.05, 14.85, 36.58], [3.84, 14.1, 36.61], [3.13, 11.29, 35.28], [0.26, 12.38, 35.27], [2.34, 14.12, 33.96], [5.17, 14.87, 33.94], [3.42, 15.81, 33.38], [0.6, 13.16, 33.41], [4.45, 12.24, 32.85], [1.65, 11.48, 32.8], [0.85, 13.98, 31.51], [3.51, 15.12, 31.4], [0.03, 11.45, 30.24], [3.06, 12.3, 30.34], [1.25, 13.06, 29.73], [4.19, 15.8, 29.55], [2.61, 14.59, 28.74], [5.32, 14.2, 28.96], [1.56, 12.12, 28.0], [4.29, 8.72, 46.66], [3.38, 6.08, 45.37], [0.6, 6.77, 45.43], [4.46, 7.84, 44.93], [1.68, 10.52, 44.68], [5.59, 9.52, 44.23], [2.65, 8.76, 44.28], [1.94, 6.08, 42.83], [4.72, 7.17, 42.95], [1.13, 8.82, 41.56], [3.93, 9.57, 41.55], [2.18, 10.51, 40.98], [4.99, 7.87, 40.98], [3.25, 6.91, 40.39], [0.42, 6.16, 40.41], [5.33, 8.65, 39.08], [2.46, 9.74, 39.07], [4.54, 6.17, 37.77], [1.74, 6.92, 37.75], [-0.02, 7.86, 37.18], [2.79, 10.51, 37.18], [1.05, 9.56, 36.58], [3.84, 8.81, 36.61], [3.13, 6.0, 35.28], [0.26, 7.09, 35.27], [2.34, 8.82, 33.96], [5.17, 9.57, 33.94], [3.41, 10.51, 33.35], [0.59, 7.86, 33.38], [4.45, 6.92, 32.81], [1.63, 6.16, 32.83], [0.81, 8.53, 31.44], [3.69, 9.81, 31.42], [5.44, 6.16, 29.72], [2.67, 6.72, 29.96], [1.0, 7.88, 29.49], [3.91, 10.6, 29.45], [2.11, 9.62, 29.15], [4.89, 8.86, 28.9], [1.47, 7.46, 27.55]], "largest_force_eV_per_A": 0.045}, "notes_on_the_results": {"warnings": ["Cu₃TaSe₄'s bare levels, and so the dipole, are those of its partly filled plane, and may be far from a real surface's. So may the line-up, where the crystals hardly bond.", "InF₃'s bare levels, and so the dipole, are those of its partly filled plane, and may be far from a real surface's. So may the line-up, where the crystals hardly bond.", "The joined cell has rearranged, moving an atom of F in InF₃ by 1.9 Å, and another search could end elsewhere.", "Alone, the slab of InF₃ has rearranged, moving an atom of F by 2.0 Å, much as in the joined cell. Its bare levels are that slab's, and the work is measured against it.", "The calculated cell of InF₃ differs in shape from its measured one by over 5%, so the fit and the strains may not be the real crystal's."]}, "run_times": ["structure search with the learned potential PET-MAD and D3 (200 atoms): 614 s on 16 vCPUs (AMD EPYC).", "r²SCAN+rVV10 potentials and edges of a bulk crystal in our DFT code, 2 runs (8 atoms): 5 to 10 s each on 16 vCPUs (AMD EPYC).", "HSE06 band edges of a bulk crystal in our DFT code, 2 runs (8 atoms): 8 to 12 s each on 16 vCPUs (AMD EPYC, Intel Xeon).", "r²SCAN+rVV10 relaxation of a slab in our DFT code, 3 runs (80 to 200 atoms): 125 to 2,193 s each on 16 vCPUs (AMD EPYC, Intel Xeon).", "r²SCAN+rVV10 single point of a slab in our DFT code, 3 runs (80 to 200 atoms): 59 to 564 s each on 16 vCPUs (AMD EPYC)."]}